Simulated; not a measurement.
{"formula": "CaCe2S2F4", "space_group": "I4/mmm", "property": "electric field gradients and quadrupole couplings", "method": {"name": "r²SCAN", "program": "dft", "known_error": "In our tests on 74 crystals, none a known magnet or with a U, 83 quadrupole couplings lay typically 10% from the measured ones, but small ones can be far off, and in four salts with nearly degenerate d orbitals Fe's Mössbauer splittings were mostly 1.6 to 3 times too large."}, "notes": ["The gradients are for atoms at rest. Vzz is the tensor's principal value of largest size. A coupling is the size of eQVzz/h, for the isotope's tabulated quadrupole moment Q (Stone, IAEA, INDC(NDS)-0833, 2021).", "Spin–orbit coupling is left out, which can move the gradients at and beside Ce. In our tests it moved some heavy elements' by next to nothing, and Bi's in Bi₂Se₃ by over half.", "The gradients are those of the magnetic state, whose order, uneven filling of the orbitals or slight distortion can give a site a gradient or an asymmetry that the structure's symmetry forbids. Where it makes a site's atoms differ, the largest is given. An NQR line leaves out the hyperfine field of that order, which would split it.", "The remaining notes are on the crystal's structure and ground state.", "r²SCAN leaves the 4f electron of trivalent Ce at the Fermi level, which can make an insulator a metal. A partly filled 4f shell has several states in r²SCAN, and a calculation can end in one that is up to 0.1 eV per atom above the lowest.", "Beside the open 4f shell of trivalent Ce, Eu or Yb, the gap in r²SCAN usually opens at the 4f levels, and was 4 to 8 times too narrow in our tests on five oxides.", "r²SCAN can choose the wrong magnetic order, or give one to a crystal that really has none."], "caution": "The crystal's structure or ground state is in some doubt; see the notes after the results.", "values": {"sites": {"Ca": {"Vzz_1e21_V_per_m2": 0.36, "asymmetry": 0.21, "isotope": "43Ca", "quadrupole_coupling_size_MHz": 0.36, "highest_NQR_line_MHz": 0.077}, "Ce": {"Vzz_1e21_V_per_m2": null}, "S": {"Vzz_1e21_V_per_m2": -2.17, "asymmetry": 0.1, "Vzz_axis": "along c (towards a neighbouring Ce)", "isotope": "33S", "quadrupole_coupling_size_MHz": 3.64, "highest_NQR_line_MHz": 1.82}, "F": {"Vzz_1e21_V_per_m2": -1.21, "asymmetry": 0.44}}}, "structure": {"cell": {"a": 3.951, "c": 19.407}, "sites": [["Ca", "2a", 0, 0, 0], ["Ce", "4e", 0, 0, 0.3478], ["S", "4e", 0, 0, 0.1961], ["F", "8g", 0, 0.5, 0.0681]], "relaxed_in": "r²SCAN", "starting_structure": "a calculated one, made by putting other elements into a structure from the Materials Project or the Crystallography Open Database and relaxing it with the learned potential PET-OMat"}, "ground_state": {"method": "r²SCAN", "program": "dft", "energy_above_hull_meV_per_atom": 0, "magnetic_order": "ferromagnetic", "kind_of_order_is_decided_in_this_method": false}, "notes_on_the_results": {"notes": ["In 10²¹ V/m², Vzz comes out as +4.21 (asymmetry 0.03) at Ce. That isn't given as a value, since the f shell may be partly filled, and this calculation can't be relied on for which of its orbitals are filled.", "By Löwdin's projections, S's p orbital along the axis of Vzz holds 1.61 electrons, and the two across it 1.56 each on average. These counts move charge from anions to cations, so they compare only between sites with like neighbours, and to about 0.03 electron. In our tests an imbalance of under 0.2 electron followed the gradient poorly.", "The remaining notes are on the crystal's structure and ground state.", "The magnetic order is undecided, since the lowest states are too close to rank with confidence.", "The gap depends on the order: in r²SCAN and on the same k-points, another state, with opposed spins and no net moment, has a gap that is 0.12 eV wider.", "A distortion to a lower symmetry strains the crystal by up to 0.2%, which is averaged out in the structure that is given."]}, "run_times": {"this_property": ["r²SCAN single point with electric field gradients (9 atoms, 256 k-points, spin-polarised): 1.9 min on 4 vCPUs (Intel Xeon).", "r²SCAN single point (9 atoms, 256 k-points, spin-polarised): 2.5 min on 4 vCPUs (Intel Xeon).", "Together these used 18 vCPU-minutes."]}}